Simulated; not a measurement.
{"formula": "AgInTeS", "space_group": "Cc", "property": "dielectric response", "method": {"name": "r²SCAN perturbation theory for the field, and r²SCAN+rVV10 finite displacements for the vibrations, at 0 K", "program": "dft"}, "notes": ["In our tests on crystals that have gaps under 1.5 eV and no Pb or Bi, the electronic permittivity was up to 40% off.", "The indices and the reflectance, at normal incidence, hold well below the gap and above the vibrations, and the polarisability is by Clausius and Mossotti's relation. A single permittivity is a mean over directions, and the single index and the reflectance follow from the mean electronic permittivity. The principal indices are listed lowest first, and the birefringence is their spread.", "Tensors have x along a and y in the plane of a and b, and a Born tensor is that of the atom at its site's listed position, with a row for each direction of the field.", "The listed frequencies are harmonic, at Γ and transverse, with each degenerate set given once. Stability away from Γ wasn't calculated.", "The static permittivity is for a cell that keeps its shape, so it leaves out any part from a piezoelectric strain.", "The values leave out spin–orbit coupling.", "The remaining notes are on the crystal's structure and ground state.", "r²SCAN+rVV10 puts Cu's and Ag's filled d levels too high, so such a compound's gap is typically 0.6 to 1.1 eV too narrow, and can close."], "caution": "Some of these results are doubtful; see the notes after them.", "values": {"static_permittivity": 11.3, "electronic_permittivity": 8.27, "ionic_permittivity": 3.06, "refractive_index": 2.88, "principal_refractive_indices": [2.855, 2.861, 2.911], "birefringence": 0.056, "reflectance_below_the_gap": 0.234, "electronic_polarisability_Å3_per_formula_unit": 19.2, "static_permittivity_tensor": [[10.9, 0, 0.3], [0, 11.1, 0], [0.3, 0, 12.0]], "electronic_permittivity_tensor": [[8.16, 0, 0.05], [0, 8.18, 0], [0.05, 0, 8.47]], "born_charges_e": [{"site": "Ag", "mean": 1.16, "tensor": [[1.22, 0.07, 0.09], [-0.1, 1.19, 0.04], [0.01, -0.02, 1.08]]}, {"site": "In", "mean": 2.89, "tensor": [[2.8, -0.29, 0], [0.31, 2.84, 0.03], [0.09, -0.08, 3.03]]}, {"site": "Te", "mean": -1.61, "tensor": [[-1.65, 0.24, -0.56], [0.18, -1.65, 0.27], [-0.52, 0.22, -1.53]]}, {"site": "S", "mean": -2.44, "tensor": [[-2.37, -0.1, 0.47], [-0.33, -2.39, 0.7], [0.42, 0.66, -2.57]]}], "infrared_active_frequencies_cm-1": [27, 31, 49, 53, 60, 63, 99, 104, 121, 129, 137, 156, 161, 170, 173, 224, 228, 262, 281, 300, 302], "permittivity_that_each_adds": [0.01, 0.06, 0.09, 0.05, 0.02, 0.0, 0.07, 0.1, 0.3, 0.09, 0.0, 0.13, 0.11, 0.52, 0.15, 0.16, 0.2, 0.25, 0.21, 0.42, 0.1], "other_optical_frequencies_cm-1": [], "highest_polar_longitudinal_frequency_cm-1": 325}, "structure": {"cell": {"a": 8.691, "b": 8.729, "c": 7.32, "beta": 124.99}, "sites": [["Ag", "4a", 0, 0.1568, 0], ["In", "4a", 0.0345, 0.3861, 0.5001], ["Te", "4a", 0.1433, 0.1172, 0.7469], ["S", "4a", 0.1464, 0.3856, 0.2531]], "relaxed_in": "r²SCAN+rVV10", "starting_structure": "a calculated one from the Open Quantum Materials Database"}, "ground_state": {"method": "r²SCAN+rVV10", "program": "dft", "energy_above_hull_meV_per_atom": 34, "magnetic_order": "none"}, "notes_on_the_results": {"notes": ["The least direct gap is only 0.65 eV in r²SCAN, whose gaps are usually too narrow, so the electronic permittivity and the figures that follow from it may be too large. In our tests r²SCAN's ε∞ was 7% above measurement in GaAs, but 29% in Cu₂O, whose band edge has d states.", "Of the 3.06 that the ions add to the mean permittivity, 0.52 comes from the vibration at 170 cm⁻¹ (kinetic energy 52% Te and 45% In), 0.42 from that at 300 cm⁻¹ (85% S and 15% In) and 0.30 from that at 121 cm⁻¹ (61% Te and 34% Ag). The lowest vibration that adds 0.1 or more is at 104 cm⁻¹ (56% Ag, 22% In and 20% Te), and adds 0.10. The polar vibrations' mean frequency, weighted by what each adds and taken over inverse squares, is 140 cm⁻¹. That leaves out those under 49 cm⁻¹, which together add only 0.07.", "The lowest optical vibration's kinetic energy is 63% Ag and 23% Te, and the highest one's 93% S."], "on_the_method": {"known_error": "In our tests against measurements, in r²SCAN, electronic permittivities over 5, in transition metals' compounds, were typically 16% too high (12 crystals), and static ones under 20 in those compounds were 13% off (10, mostly measured at room temperature)."}}, "run_times": {"this_property": ["r²SCAN+rVV10 finite-difference Γ-point phonons with their ground state (8 atoms, 180 k-points): 2.7 min on 16 vCPUs (AMD EPYC).", "r²SCAN DFPT permittivity and Born charges with their ground state (8 atoms, 180 k-points, further k-points of its own for the field's response): 2.2 min on 16 vCPUs (AMD EPYC).", "Together these used 78 vCPU-minutes."]}}